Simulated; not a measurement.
{"formula": "NiTeO4", "space_group": "Imma", "property": "lattice thermal conductivity", "of": {"temperature_K": 600}, "method": {"name": "the phonons' Boltzmann equation with three-phonon, four-phonon and isotope scattering but none by spins, and wave-like tunnelling between branches, on forces from r²SCAN+U", "program": "The DFT code, phono3py 4.13 and FourPhonon 1.3, with our own scripts for the force constants", "known_error": "In our test of r²SCAN near 300 K on 44 crystals that are bonded in three dimensions, it lay typically 13% above single crystals' measured values and 50% above polycrystals', and one in ten was off by a factor of 2. None of those was a metal or a magnet, or held hydrogen."}, "notes": ["The crystal is taken as perfectly ordered, and any mixing of its elements on one kind of site, as in a solid solution, would usually lower the conductivity, and greatly if their masses differ widely.", "The conductivity is a mean over directions, for the perfect lattice as it is at 0 K, whether or not that survives to this temperature.", "The force constants were fitted to the forces in 58 randomly displaced supercells, with Born charges found by perturbation theory with PBEsol+U, on the crystal as relaxed in that, with a U of 6.2 eV on Ni.", "The forces are those of the antiferromagnetic state that was calculated, at 0 K. Heat that the spins carry is left out, and so is their scattering of phonons. That scattering would lower the lattice's part, above all where the spins are disordered. In our test at 300 K, MnF₂, MnO and MnTe, and NiO and Fe₂O₃ with a U, came out at 0.7 to 1.4 times their measured conductivities, but Cr₂O₃ at 3.4 times.", "The strongest bonds set the cubic forces' share, which says little of a loosely held atom.", "The carriers' medians are weighted by the heat that each mode carries, and that of the free path needn't be the product of the other two. These medians follow whichever modes still carry the heat, so more scattering can raise them.", "The carriers' speed along a direction is only its part that way, and the figures that name no direction are of the mean.", "Branches are counted from the lowest at each wavevector.", "The phonons' mesh has 810 wavevectors, and a listed mode's share of the heat is that of all its equivalent wavevectors together. The modes nearest Γ also stand for the longer waves that the mesh misses, so their shares, and those of the lowest frequencies, depend on the mesh.", "Tunnelling between branches is in the conductivity, and is left out of the shares of the heat and of the medians.", "An element's sites are numbered in the order in which the structure lists them.", "The heat capacity and the diffusivity too are the vibrations' alone.", "Wavevectors q are in the reciprocal axes of the conventional cell.", "The values leave out spin–orbit coupling.", "The remaining notes are on the crystal's structure and ground state.", "In our tests on oxides of divalent Mn or Ni, the gap in r²SCAN with a U was mostly too narrow, by up to 1.8 eV.", "r²SCAN+U can choose the wrong magnetic order, or give one to a crystal that really has none."], "caution": "The crystal's structure or ground state is in some doubt; see the notes after the results.", "structure": {"cell": {"a": 6.013, "b": 6.079, "c": 8.602}, "sites": [["Ni", "4c", 0.25, 0.25, 0.25], ["Te", "4a", 0, 0, 0], ["O", "8h", 0, 0.0224, 0.2174], ["O", "8i", 0.2192, 0.25, 0.0024]], "relaxed_in": "r²SCAN+U (U = 2.4 eV on Ni)", "starting_structure": "a calculated one from the Alexandria database"}, "values": {"conductivity_W_per_m_K": 6.6, "conductivity_by_axis_W_per_m_K": {"a": 5.3, "b": 9.7, "c": 4.8}, "isotopically_pure_conductivity_W_per_m_K": 6.7, "conductivity_in_100_nm_grains_W_per_m_K": 4.8, "conductivity_by_axis_within_one_100_nm_grain_W_per_m_K": {"a": 3.5, "b": 7.1, "c": 3.7}, "frequency_below_which_heat_is_carried_in_100_nm_grains_cm-1": {"50%": 80, "90%": 196}, "percent_of_heat_by_the_lowest_three_branches_in_100_nm_grains": 75, "lattice_thermal_diffusivity_mm2_per_s": 2.3, "isochoric_heat_capacity_MJ_per_m3_K": 2.9, "heat_carriers": {"median_free_path_nm": 22, "median_speed_km_per_s": 3.2, "median_lifetime_ps": 7.4, "percent_of_heat_capacity_that_carries_half_the_heat": 1.3}, "heat_carriers_along_the_best_direction": {"median_speed_km_per_s": 3.7, "median_lifetime_ps": 6.8, "percent_of_heat_capacity_that_carries_half_the_heat": 0.74}, "heat_carriers_along_the_worst_direction": {"median_speed_km_per_s": 2.2, "median_lifetime_ps": 7.0, "percent_of_heat_capacity_that_carries_half_the_heat": 0.8}, "frequency_below_which_heat_is_carried_cm-1": {"50%": 68, "90%": 161}, "percent_of_heat_by_frequency_cm-1": {"0 to 50": 33, "50 to 100": 41, "100 to 150": 15, "150 to 200": 5, "200 to 250": 1, "250 to 300": 1, "300 to 350": 1, "over 350": 4}, "percent_of_heat_by_branch": {"1": 22, "2": 30, "3": 30, "4": 2, "5": 3, "6": 4, "7 to 36": 8}, "modes_that_carry_the_most_heat": [{"branch": 3, "at": "q = (1/9, 0, 0)", "equivalent_wavevectors": 2, "frequency_cm-1": 27, "speed_km_per_s": 4.3, "lifetime_ps": 130, "percent_of_heat": 4.1}, {"branch": 3, "at": "q = (0, 1/9, 0)", "equivalent_wavevectors": 2, "frequency_cm-1": 43, "speed_km_per_s": 6.8, "lifetime_ps": 43, "percent_of_heat": 3.4}, {"branch": 3, "at": "q = (1/9, 1/9, 0)", "equivalent_wavevectors": 4, "frequency_cm-1": 48, "speed_km_per_s": 6.4, "lifetime_ps": 21, "percent_of_heat": 2.7}, {"branch": 1, "at": "q = (1/9, 1/9, 0)", "equivalent_wavevectors": 4, "frequency_cm-1": 28, "speed_km_per_s": 3.3, "lifetime_ps": 68, "percent_of_heat": 2.3}, {"branch": 3, "at": "q = (0, 1/9, 1/5)", "equivalent_wavevectors": 4, "frequency_cm-1": 59, "speed_km_per_s": 6.3, "lifetime_ps": 12, "percent_of_heat": 1.7}, {"branch": 3, "at": "q = (1/9, 1/9, 1/5)", "equivalent_wavevectors": 8, "frequency_cm-1": 62, "speed_km_per_s": 5.3, "lifetime_ps": 10, "percent_of_heat": 1.7}, {"branch": 1, "at": "q = (1/9, 0, 1/5)", "equivalent_wavevectors": 4, "frequency_cm-1": 23, "speed_km_per_s": 2.7, "lifetime_ps": 53, "percent_of_heat": 1.3}, {"branch": 2, "at": "q = (1/9, 1/9, 1/5)", "equivalent_wavevectors": 8, "frequency_cm-1": 43, "speed_km_per_s": 3.5, "lifetime_ps": 15, "percent_of_heat": 1.2}], "heat_capacity_weighted_anharmonic_linewidth_percent_of_frequency": 2.9, "cubic_forces_at_classical_thermal_displacements_percent_of_harmonic": 19, "four_phonon_percent_of_heat_carrying_phonons_scattering": 7, "tunnelling_percent_of_conductivity": 6}, "ground_state": {"method": "r²SCAN+U", "program": "dft", "energy_above_hull_meV_per_atom": 169, "magnetic_order": "antiferromagnetic"}, "notes_on_the_results": {"notes": ["The conductivity would be 7% higher without four-phonon scattering, and unchanged in the relaxation-time approximation.", "Our own correction for the longest sound waves, which phono3py's mesh samples poorly, gives 10% of the conductivity.", "The grains' walls are taken to scatter every phonon. The conductivity in grains includes 0.40 W/(m K) of tunnelling, which was calculated again with the walls' scattering added to the modes' widths. The values by axis within one grain include tunnelling.", "Tunnelling isn't calculated again for the mean values without four-phonon scattering and with one isotope of each element, but is held at 0.39 W/(m K).", "By the fitted force constants, the lowest optical mode at Γ is 104 cm⁻¹, with 68% of its kinetic energy on Te, 21% on Ni and 11% on O; and the lowest mode of the waves that double the cell, at q = (1/2, 0, 1/2), is 49 cm⁻¹, moving the atoms mostly along b, with 64% of its kinetic energy on Te, 22% on O (13% on O2) and 14% on Ni. A mode can be low because its atoms are heavy, so these shares needn't show which atom is held most loosely.", "A separate calculation of its harmonic spectrum, by frozen waves, found no imaginary mode at its own wavevectors.", "The remaining notes are on the crystal's structure and ground state.", "The crystal lies 169 meV per atom above another structure of this formula, one from the Materials Project in space group P2_1/c."]}, "run_times": {"this_property": ["Drawing of randomly displaced supercells: 2 s on 4 vCPUs (AMD EPYC).", "r²SCAN+U single point, 62 runs (spin-polarised): from 18 s (96 atoms, 4 k-points) to 4.3 min (120 atoms, 6 k-points) on 16 vCPUs, summing to 86 min.", "PBEsol+U single point (24 atoms, 36 k-points, spin-polarised): 23 s on 4 vCPUs (Intel Xeon).", "PBEsol+U single point (24 atoms, 108 k-points, spin-polarised): 14 s on 16 vCPUs (Intel Xeon).", "PBEsol+U relaxation (24 atoms, 36 k-points, spin-polarised, 5 steps): 12 s on 16 vCPUs (Intel Xeon).", "PBEsol+U single point with band energies, 2 runs (24 atoms, 108 k-points, spin-polarised): 17 s (bands at 15 k-points) and 37 s (bands at 72 k-points) on 16 vCPUs (Intel Xeon).", "PBEsol+U DFPT permittivity and Born charges with their ground state (24 atoms, 72 k-points, further k-points of its own for the field's response, spin-polarised): 97 s on 16 vCPUs (Intel Xeon).", "phono3py and FourPhonon, phonon Boltzmann transport with three-phonon scattering and randomly sampled four-phonon processes, after a fit of force constants to given forces (12 atoms, 810 three-phonon q-points): 4.8 min on 16 vCPUs (AMD EPYC).", "Together these used 25 vCPU-hours."]}}